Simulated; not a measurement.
{"formula": "Sc3Rh5B2", "space_group": "P4/mbm", "property": "surface energy and work function", "of": {"face": "(1 1 0)", "terminations": ["2 Sc, with ScRh2 at 1.01 Å beneath it as cut", "ScRh2, with B at 0.69 Å beneath it as cut"]}, "method": {"name": "r²SCAN on a slab", "program": "dft", "known_error": "In our r²SCAN tests, work functions were 0.2 eV too low on average and up to 0.7 (37 faces of 16 crystals), and five elements' mean surface energies within 21% of measurement; compounds' are untested."}, "notes": ["The surface stress is rough: in our test on one face of a metal, it went from 0.8 to 1.9 N/m with the mesh and the thickness.", "The cut breaks 38.7 Sc–Rh (2.70 to 2.89 Å), 9.7 Rh–Rh (3.13 Å), 9.7 Sc–Sc (3.49 Å) and 4.8 Sc–B (2.71 Å) bonds per nm², for the two new faces together.", "The slab's two sides differ, so its energy and stress are their means, and any pair of numbers is in the order of the terminations.", "The slab is bare and stoichiometric. A learned potential (PET-OMat) chose its cut and starting positions, from which r²SCAN relaxed it, with its middle held. A reconstruction may have been missed, and no other thickness was tried."], "structure": {"cell": {"a": 9.447, "c": 3.091}, "sites": [["Sc", "2a", 0, 0, 0], ["Sc", "4g", 0.1747, 0.6747, 0], ["Rh", "2c", 0, 0.5, 0.5], ["Rh", "8j", 0.0714, 0.2231, 0.5], ["B", "4g", 0.3772, 0.8772, 0]], "relaxed_in": "r²SCAN", "starting_structure": "a measured one from the Crystallography Open Database", "slab": {"atoms": 40, "thickness_A": 13.4, "surface_cell": {"a": 3.09, "b": 13.36, "gamma": 90.0}}}, "values": {"mean_surface_energy_J_per_m2": 2.27, "work_function_eV": [2.95, 4.27], "mean_tensile_surface_stress_averaged_over_directions_N_per_m": 2.7, "outer_atoms_move_out_from_slab_middle_A": [{"Sc": -0.02}, {"Rh": -0.21, "Sc": -0.23}]}, "ground_state": {"method": "r²SCAN", "program": "dft", "energy_above_hull_meV_per_atom": 0, "magnetic_order": "none"}, "notes_on_the_results": {"notes": ["Another cut of this face gives 2.24 J/m²."]}, "run_times": {"this_property": ["The learned potential PET-OMat, first guess at the structure, which DFT may not use (20 atoms): 12 s on 4 vCPUs (AMD EPYC).", "The learned potential PET-OMat, screening and relaxations of candidate slabs, 4 runs (at most 112 atoms): from 52 s (1 face) to 2.2 min (9 faces) on 16 vCPUs, summing to 5.2 min.", "r²SCAN relaxation in a fixed cell, 5 runs (cell with vacuum): from 68 s (40 atoms, 36 k-points, 5 steps) to 3.2 min (60 atoms, 24 k-points, 6 steps) on 16 vCPUs, summing to 11 min.", "r²SCAN single point, 7 runs: from 25 s (20 atoms, 756 k-points) to 3.4 min (40 atoms, 108 k-points, cell with vacuum) on 16 vCPUs, summing to 12 min.", "r²SCAN single point (20 atoms, 900 k-points): 45 s on 4 vCPUs (Intel Xeon 6975P-C).", "r²SCAN single point (40 atoms, 90 k-points, cell with vacuum): 86 s on 16 vCPUs (AMD EPYC).", "r²SCAN relaxation in a fixed cell (40 atoms, 36 k-points, cell with vacuum, 5 steps): 5 s on one H100 GPU.", "Together these used 7.8 vCPU-hours and 5 s of an H100.", "These runs were for 6 cuts of its faces together."]}}